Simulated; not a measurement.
{"material": "amorphous Si₇₉B₂₁ oxynitride with 51% N", "family": "silicate glasses and oxynitrides", "design": {"base": "Si", "second": "B", "second_percent": 21, "third": null, "third_percent": 0, "fourth": null, "fourth_percent": 0, "nitrogen": 51}, "nominal_atomic_percent": {"B": 8.37, "N": 30.68, "O": 29.48, "Si": 31.47}, "method": "One cell of this glass, which learned potentials quenched from the melt and DFT then relaxed. One cell's values scatter about the glass's. Springs kept the hot anions from pairing. So fast a quench leaves more disorder than a real glass has, and the composition may really crystallise or unmix. VASP then calculated the cells in r²SCAN+rVV10 at one k-point, without spin. A cell counts as relaxed if no force is over 0.15 eV/Å. A learned potential proposes how the ions follow a strain or a field, and directions in which it slides are pinned. That can leave one cell's modulus a fifth too high. The moduli are Voigt's averages, an upper bound. Neighbours are counted within 1.32 times the cation's usual distance to its three nearest anions, and their means are over the cations. The mean bond length averages each kind of bond's median. The formation energy is from the elements' crystals and molecules, whose runs had their own cutoff and k-meshes, with no correction. The electrons' responses are plain r²SCAN's. The spectrum is of independent electrons on a finer mesh, with the empty bands raised by HSE06's shift. Tauc's line is fitted where α is 30,000 to 200,000 per cm, and no gap is given where it ends well below the cells' lowest transitions. The index is at 633 nm, from ε∞ in a finite field, with that spectrum's dispersion.", "check_against_measurements": {"summary": "Against measurements on dense films and bulk glasses of oxides and oxynitrides, this method's mean error, and its root-mean-square error in a change, were: density 1% low and 5% (45 cases); Young's modulus 18% low and 21% (29 cases); index 1% high and 3% (34 cases); dielectric constant κ 3% low and 37% (76 cases); Tauc gap 13% low and 23% (31 cases, and 1 with no value). Over amorphous materials of all sorts, they were 1% high and 2% for 50 bond lengths, and 1% high and 13% for 53 coordination numbers. No formation energy or thermal conductivity was compared.", "properties": {"density": {"bar": "met", "least_change_taken_as_resolved": "12%"}, "Young's modulus": {"bar": "missed, with an error in a change of 21% (23% among films), against a bar of 11% and 64% for predicting no change", "least_change_taken_as_resolved": "26%"}, "refractive index": {"bar": "missed, with an error in a change of 4.1% among films, against a bar of 3.5% and 19% for predicting no change", "least_change_taken_as_resolved": "7%"}, "dielectric constant κ": {"bar": "missed, with an error in a change of 37% (45% among films), against a bar of 15% and 90% for predicting no change", "least_change_taken_as_resolved": "57%"}, "Tauc gap": {"bar": "missed, with an error in a change of 23%, against a bar of 9% and 39% for predicting no change", "least_change_taken_as_resolved": "26%"}, "mean bond length": {"bar": "missed, with an error in a change of 2.7% among films, against a bar of 2% and 22% for predicting no change", "least_change_taken_as_resolved": "4%"}, "mean coordination number": {"bar": "missed, with an error in a change of 13% (15% among films), against a bar of 10% and 69% for predicting no change", "least_change_taken_as_resolved": "17%"}}}, "caution": "Some of these results are doubtful; see the notes after them.", "atoms_in_the_cell": {"B": 8, "N": 30, "O": 29, "Si": 31}, "density_g_per_cm3": 2.538, "youngs_modulus_gpa": 129.269, "mean_coordination": 3.692, "mean_bond_length_angstrom": 1.647, "formation_energy_ev_per_atom": -1.814, "bulk_modulus_gpa": 82.389, "shear_modulus_gpa": 52.188, "hse06_gap_between_levels_at_gamma_ev": 0.167, "failures": ["It gave no response to a field. Its gap in r²SCAN is under 0.25 eV, which is too narrow for a finite field."], "structure_from_the_learned_potential": {"cubic_cell_side_angstrom": 10.653, "positions_angstrom": {"B": [[9.697, 8.072, 4.178], [2.699, 7.656, 8.783], [9.848, 10.15, 5.135], [6.788, 5.714, 4.717], [1.618, 3.019, 8.961], [6.72, 5.66, 9.746], [5.174, 9.487, 1.244], [2.997, 5.98, 4.127]], "N": [[2.34, 6.394, 8.142], [8.068, 3.019, 4.299], [6.456, 7.156, 9.724], [2.886, 3.6, 8.423], [2.098, 2.097, 9.963], [1.924, 10.299, 7.456], [0.045, 2.607, 5.735], [10.203, 2.009, 0.34], [6.55, 1.513, 6.251], [5.07, 2.723, 4.259], [4.993, 2.929, 10.338], [10.077, 9.275, 8.06], [8.19, 9.557, 10.08], [8.848, 6.794, 7.137], [3.476, 0.168, 3.883], [0.247, 3.217, 8.57], [1.739, 1.005, 1.807], [7.789, 2.959, 1.608], [9.349, 8.744, 5.26], [6.548, 4.945, 3.475], [8.922, 0.533, 5.149], [3.212, 5.266, 0.044], [6.391, 4.829, 0.208], [3.964, 9.89, 1.318], [0.829, 7.888, 6.464], [2.411, 6.252, 2.827], [10.244, 2.19, 3.058], [10.222, 7.521, 3.083], [0.631, 6.434, 1.13], [6.508, 9.212, 1.138]], "O": [[1.709, 8.354, 9.352], [1.446, 3.824, 1.772], [4.365, 4.118, 2.017], [8.939, 4.073, 7.107], [3.991, 8.115, 8.858], [0.67, 5.08, 6.545], [6.827, 1.225, 10.64], [7.216, 5.191, 8.577], [2.466, 6.467, 5.267], [2.396, 2.652, 3.839], [6.71, 9.59, 5.17], [8.514, 7.182, 0.855], [4.139, 1.027, 8.545], [5.797, 7.665, 6.976], [8.55, 0.365, 1.795], [6.943, 5.084, 5.921], [6.86, 7.064, 4.615], [0.744, 10.453, 10.112], [3.249, 1.694, 6.127], [4.363, 10.088, 6.407], [9.227, 1.06, 8.66], [1.798, 8.983, 2.561], [4.745, 5.658, 8.484], [0.556, 10.271, 5.047], [4.577, 8.272, 4.638], [9.08, 5.161, 2.529], [7.659, 10.019, 7.438], [8.161, 3.17, 9.668], [4.096, 5.224, 4.346]], "Si": [[8.035, 5.396, 7.203], [7.902, 4.06, 2.891], [5.005, 4.241, 3.468], [3.421, 0.493, 7.219], [3.23, 5.178, 8.903], [3.726, 2.345, 9.402], [9.55, 2.129, 4.677], [7.428, 8.137, 0.044], [6.87, 2.964, 0.046], [2.743, 10.363, 2.347], [8.751, 10.178, 8.606], [1.99, 5.306, 1.358], [0.964, 9.648, 8.734], [9.577, 2.442, 9.438], [1.055, 1.17, 0.246], [7.504, 10.584, 0.622], [7.422, 0.143, 6.019], [9.18, 1.893, 1.718], [6.016, 8.175, 5.441], [10.509, 3.717, 6.92], [1.58, 6.379, 6.617], [9.655, 6.469, 1.764], [9.812, 8.036, 6.888], [4.723, 4.431, 0.464], [3.577, 1.789, 4.548], [1.241, 7.469, 2.45], [5.299, 7.213, 8.449], [6.596, 2.561, 5.046], [1.57, 9.371, 5.993], [3.641, 9.533, 5.037], [1.274, 2.454, 2.681]]}}, "structure_relaxed_by_dft": {"cubic_cell_side_angstrom": 10.641, "positions_angstrom": {"B": [[9.669, 8.095, 4.165], [2.688, 7.628, 8.757], [9.85, 10.163, 5.183], [6.776, 5.73, 4.683], [1.625, 2.995, 8.939], [6.733, 5.685, 9.711], [5.125, 9.493, 1.227], [3.013, 5.982, 4.095]], "N": [[2.34, 6.365, 8.098], [8.045, 3.023, 4.309], [6.456, 7.163, 9.703], [2.893, 3.583, 8.411], [2.092, 2.045, 9.92], [1.935, 10.261, 7.477], [0.061, 2.578, 5.736], [10.189, 2.003, 0.343], [6.549, 1.567, 6.329], [5.07, 2.711, 4.265], [4.989, 2.917, 10.332], [10.053, 9.236, 8.064], [8.207, 9.544, 10.125], [8.819, 6.787, 7.058], [3.485, 0.171, 3.866], [0.241, 3.208, 8.557], [1.726, 1.007, 1.815], [7.788, 2.984, 1.605], [9.319, 8.768, 5.252], [6.531, 4.963, 3.445], [8.93, 0.584, 5.258], [3.211, 5.258, 0.025], [6.361, 4.803, 0.147], [3.909, 9.907, 1.228], [0.824, 7.863, 6.436], [2.427, 6.249, 2.798], [10.235, 2.209, 3.073], [10.206, 7.533, 3.083], [0.616, 6.429, 1.131], [6.466, 9.214, 1.156]], "O": [[1.698, 8.305, 9.354], [1.45, 3.817, 1.754], [4.366, 4.087, 2.016], [8.933, 4.066, 7.027], [3.977, 8.103, 8.816], [0.707, 5.032, 6.465], [6.812, 1.216, 0.018], [7.273, 5.211, 8.565], [2.469, 6.497, 5.221], [2.382, 2.657, 3.859], [6.717, 9.629, 5.181], [8.456, 7.149, 0.888], [4.169, 1.015, 8.533], [5.807, 7.652, 6.943], [8.52, 0.39, 1.85], [6.903, 5.078, 5.894], [6.895, 7.079, 4.6], [0.714, 10.411, 10.122], [3.242, 1.676, 6.13], [4.374, 10.069, 6.397], [9.235, 1.043, 8.638], [1.809, 8.972, 2.576], [4.767, 5.65, 8.461], [0.56, 10.28, 5.093], [4.603, 8.27, 4.598], [9.091, 5.154, 2.56], [7.621, 10.002, 7.487], [8.138, 3.147, 9.635], [4.096, 5.209, 4.347]], "Si": [[8.003, 5.376, 7.144], [7.893, 4.075, 2.897], [5.0, 4.228, 3.47], [3.426, 0.469, 7.22], [3.244, 5.167, 8.867], [3.723, 2.322, 9.376], [9.504, 2.132, 4.653], [7.399, 8.137, 0.081], [6.863, 2.938, 0.047], [2.748, 10.349, 2.337], [8.74, 10.147, 8.636], [1.984, 5.308, 1.342], [0.961, 9.604, 8.746], [9.558, 2.417, 9.431], [1.049, 1.141, 0.252], [7.487, 10.566, 0.666], [7.387, 0.175, 6.093], [9.17, 1.907, 1.721], [6.034, 8.192, 5.416], [10.508, 3.733, 6.941], [1.6, 6.365, 6.569], [9.638, 6.468, 1.774], [9.81, 8.04, 6.855], [4.694, 4.425, 0.471], [3.573, 1.782, 4.549], [1.244, 7.464, 2.45], [5.297, 7.223, 8.418], [6.573, 2.564, 5.076], [1.592, 9.343, 5.994], [3.652, 9.522, 5.013], [1.287, 2.46, 2.678]]}}, "notes_on_the_results": {"known_limit": "Over the 6 cells of amorphous Si₇₉B₂₁ oxynitride with 51% N, 7 of the 49 B atoms have only two neighbours. The learned potential's fast quench often leaves such atoms, so boron's coordination here, and the properties that depend on it, needn't be a real glass's. "}, "run_times": ["melt and quench on the learned potential PET-MAD-S 1.6 (with VASP's single points, to correct its pressure), 6 runs (98 to 100 atoms): 3,528 to 7,263 s each on 4 vCPUs (AMD EPYC, Intel Xeon).", "r²SCAN+rVV10 relaxation in VASP, 6 runs (98 to 100 atoms): 289 to 716 s each on 16 vCPUs (AMD EPYC, Intel Xeon).", "r²SCAN response to a field in VASP, 3 runs (98 to 100 atoms): 770 to 1,076 s each on 16 vCPUs (AMD EPYC, Intel Xeon).", "r²SCAN+rVV10 force constants in VASP, 3 runs (98 to 100 atoms): 527 to 1,113 s each on 16 vCPUs (AMD EPYC).", "r²SCAN+rVV10 elastic constants in VASP, 6 runs (98 to 100 atoms): 699 to 1,027 s each on 16 vCPUs (AMD EPYC, Intel Xeon).", "HSE06 levels in VASP, 4 runs (98 to 100 atoms): 89 to 622 s each on 16 vCPUs (AMD EPYC, Intel Xeon).", "r²SCAN optical spectrum in VASP, 4 runs (98 to 100 atoms): 286 to 1,243 s each on 16 vCPUs (AMD EPYC, Intel Xeon).", "r²SCAN response to a field in VASP, with no result: 61 s on 16 vCPUs (Intel Xeon)."]}